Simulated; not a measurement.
{"material": "La₀.₅Y₀.₅Al₀.₅In₀.₅O₃/La₀.₅Bi₀.₅ScO₃ on DyScO₃(001)", "family": "junctions of perovskite oxides", "design": {"substrate": "DyScO3", "face": "001", "first": "La0.5Y0.5Al0.5In0.5O3", "second": "La0.5Bi0.5ScO3"}, "junction": "La₀.₅Y₀.₅Al₀.₅In₀.₅O₃/La₀.₅Bi₀.₅ScO₃ on DyScO₃(001)", "structure": "perovskite", "substrate": "DyScO₃", "face": "(001)", "method": {"program": "dft", "version": "0.2.0 for most permittivities and relaxations of superlattices", "settings": "PAW at 520 eV. Each layer is relaxed in r²SCAN as a strained bulk crystal. Its band edges are those of a dielectric-dependent hybrid, which is PBE0 with its share of exact exchange set once to the inverse of the layer's electronic permittivity in r²SCAN. r²SCAN adds the shifts from a finer k-mesh and from spin–orbit coupling. The potentials at the atoms of an r²SCAN superlattice line up the two layers, whose middles are held while the interfaces relax, and the barriers are the mean of its two interfaces'."}, "check_against_measurements": {"summary": "The barrier for holes was compared with five measured junctions (Schafranek et al., 2011; Treske et al., 2015; Baniecki et al., 2017; Kim et al., 2019; Hoffmann et al., 2026), which are too few for a verdict. Two of the five are photoemission values that their authors think 0.3 and 0.4 eV too small, and two more junctions were left out since laboratories disagree. Its mean error was 0.58 eV in a value, more than the measured values' mean size of 0.34 eV, and 0.43 eV in a change between two junctions, which beats predicting no change (0.73 eV) only through one of the five. Two barriers calculated as 1.1 eV were measured as 0.16 and 0.30 eV, and one calculated as −0.54 eV as 0.15 eV. HSE06, which hadn't been chosen beforehand, did better on the same five, with 0.37 eV in a value and 0.16 eV in a change. The barrier for electrons did worse than predicting no change, with a mean error of 1.2 eV on six junctions, whose values were derived from valence offsets and gaps, or from tunnelling fits that their authors call underestimates (Kim et al., 2017 and 2019; Cho et al., 2021). Alloys and the gaps are unchecked.", "properties": {"barrier for holes": {"bar": "missed, with too few cases, an error in a change of 0.43 eV, against a bar of 0.35 and 0.73 for predicting no change, and an error in a value of 0.58 eV, against a bar of 0.17", "least_change_taken_as_resolved": "0.75 eV"}}, "failed": {"barrier for electrons": "an error in a change of 0.83 eV, against a bar of 0.13 and 0.27 for predicting no change"}}, "warnings": "An alloy is one small ordered cell, the interfaces are undoped, and the atoms don't vibrate. Whether a layer could be grown, or would relax its strain, separate or take another structure, is untested. Each bulk layer keeps a centre of inversion, so a ferroelectric is calculated unpolarised. The superlattice's free planes can polarise. In five junctions with a titanate, barring their moves in the plane changed the r²SCAN line-up by up to 0.05 eV. Relaxed in the DFT code's r²SCAN, eleven alloys' lattice constants lay from 0.1% below to 0.8% above the interpolated ones, so an alloy's strains can be out by that much. Two B cations in equal amounts are in rock-salt order, whose gap may be far from a random alloy's. The layers share an AO plane at one interface and a BO₂ plane at the other, and the barriers are the mean of the two. Those planes leave no charge even where the cations' valences differ, so any electron gas is left out.", "definitions": "The barrier for electrons is the second layer's conduction edge less the first's, and that for holes is the first's valence edge less the second's. Of the four methods, the last is the result, and the only one that the check against measurements speaks of. The substrate only sets the lattice in the plane. Strain is positive under tension, against a lattice that in an alloy is interpolated linearly between calculated ones.", "barriers_from_the_first_layer_into_the_second_eV": {"r²SCAN": {"electrons": -0.595, "holes": -0.596}, "HSE06": {"electrons": -0.518, "holes": -0.907}, "dielectric-dependent hybrid": {"electrons": -0.663, "holes": -1.138}, "that hybrid with spin–orbit coupling": {"electrons": -1.337, "holes": -1.133}}, "calculated_alignment": "straddling (type I)", "layers": [{"material": "La₀.₅Y₀.₅Al₀.₅In₀.₅O₃", "is_an_ordered_model_of_an_alloy": true, "strains_along_the_cell_vectors_in_the_plane_percent": [0.69, 0.69], "principal_strains_in_the_plane_percent": [0.69, 0.69], "strain_along_the_growth_percent": -0.01, "mean_bonds_A": {"In–O": 2.16, "Al–O": 1.931}, "mean_B_O_B_angles_degrees": {"in the plane": 148.5, "across the plane": 145.9}, "electronic_permittivity_r2scan": 4.21, "share_of_exact_exchange": 0.238, "orbitals_of_the_edges_r2scan": {"valence": {"O 2p": 0.945, "In 4d": 0.012, "La 5p": 0.021, "La 5d": 0.007}, "conduction": {"O 2s": 0.271, "O 2p": 0.139, "In 5s": 0.259, "Al 3s": 0.064, "La 5s": 0.012, "La 6s": 0.128, "La 5d": 0.006, "La 4f": 0.021, "Y 4s": 0.006, "Y 5s": 0.091}}, "gap_eV": {"r²SCAN": 4.677, "HSE06": 5.62, "dielectric-dependent hybrid": 6.244, "that hybrid with spin–orbit coupling": 6.24}, "structure_before_relaxing_A": {"symbols": ["O", "O", "O", "O", "O", "O", "O", "O", "O", "O", "O", "O", "In", "Al", "Al", "In", "La", "Y", "La", "Y"], "cell": [[5.567, 0.0, 0.0], [0.0, 5.567, 0.0], [0.0, 0.0, 7.787929]], "positions": [[1.252575, 1.530925, -0.194678], [4.036075, 1.252575, 0.194678], [1.530925, 4.314425, -0.194678], [4.314425, 4.036075, 0.194678], [0.278379, 0.0, 1.946982], [2.505121, 2.7835, 1.946982], [1.252575, 1.530925, 4.088642], [4.036075, 1.252575, 3.699286], [1.530925, 4.314425, 4.088642], [4.314425, 4.036075, 3.699286], [-0.278379, 0.0, 5.840947], [3.061879, 2.7835, 5.840947], [0.0, 0.0, 0.0], [2.7835, 2.7835, 0.0], [0.0, 0.0, 3.893964], [2.7835, 2.7835, 3.893964], [2.7835, 0.0, 1.946982], [0.0, 2.7835, 1.946982], [2.7835, 0.0, 5.840947], [0.0, 2.7835, 5.840947]]}, "structure_after_relaxing_A": {"symbols": ["O", "O", "O", "O", "O", "O", "O", "O", "O", "O", "O", "O", "In", "Al", "Al", "In", "La", "Y", "La", "Y"], "cell": [[5.567, 0.0, 0.0], [0.0, 5.567, 0.0], [-0.087053, 0.052606, 7.819547]], "positions": [[1.143792, 1.773915, 7.35249], [3.856929, 1.256282, 0.420105], [1.623018, 4.363324, 7.399442], [4.336155, 3.845691, 0.467057], [0.459059, 0.272126, 2.077085], [2.120901, 2.901136, 1.834446], [0.959423, 1.648432, 4.346402], [3.983805, 1.098647, 3.550524], [1.496142, 4.520959, 4.269023], [4.520524, 3.971174, 3.473145], [5.020888, -0.21952, 5.742462], [3.359046, 2.71847, 5.985101], [0.0, -0.0, -0.0], [2.7835, 2.7835, -0.0], [-0.043526, 0.026303, 3.909774], [2.739974, 2.809803, 3.909774], [2.804598, -0.223731, 1.950686], [-0.113016, 2.510281, 1.984966], [2.675349, 0.276337, 5.868861], [0.025963, 3.109325, 5.834581]]}}, {"material": "La₀.₅Bi₀.₅ScO₃", "is_an_ordered_model_of_an_alloy": true, "strains_along_the_cell_vectors_in_the_plane_percent": [-2.59, -2.59], "principal_strains_in_the_plane_percent": [-2.59, -2.59], "strain_along_the_growth_percent": 2.6, "mean_bonds_A": {"Sc–O": 2.093}, "mean_B_O_B_angles_degrees": {"in the plane": 144.9, "across the plane": 149.7}, "electronic_permittivity_r2scan": 5.34, "share_of_exact_exchange": 0.187, "orbitals_of_the_edges_r2scan": {"valence": {"O 2p": 0.783, "La 5d": 0.007, "La 4f": 0.011, "Bi 6s": 0.179, "Bi 6p": 0.014}, "conduction": {"O 2s": 0.063, "O 2p": 0.142, "Sc 3d": 0.198, "La 5d": 0.021, "La 4f": 0.027, "Bi 6p": 0.533}}, "gap_eV": {"r²SCAN": 3.486, "HSE06": 4.196, "dielectric-dependent hybrid": 4.443, "that hybrid with spin–orbit coupling": 3.77}, "structure_before_relaxing_A": {"symbols": ["O", "O", "O", "O", "O", "O", "O", "O", "O", "O", "O", "O", "Sc", "Sc", "Sc", "Sc", "La", "Bi", "La", "Bi"], "cell": [[5.567, 0.0, 0.0], [0.0, 5.567, 0.0], [0.0, 0.0, 8.21024]], "positions": [[1.252575, 1.530925, -0.205262], [4.036075, 1.252575, 0.205262], [1.530925, 4.314425, -0.205262], [4.314425, 4.036075, 0.205262], [0.278342, 0.0, 2.05256], [2.505158, 2.7835, 2.05256], [1.252575, 1.530925, 4.310382], [4.036075, 1.252575, 3.899858], [1.530925, 4.314425, 4.310382], [4.314425, 4.036075, 3.899858], [-0.278342, 0.0, 6.15768], [3.061842, 2.7835, 6.15768], [0.0, 0.0, 0.0], [2.7835, 2.7835, 0.0], [0.0, 0.0, 4.10512], [2.7835, 2.7835, 4.10512], [2.7835, 0.0, 2.05256], [0.0, 2.7835, 2.05256], [2.7835, 0.0, 6.15768], [0.0, 2.7835, 6.15768]]}, "structure_after_relaxing_A": {"symbols": ["O", "O", "O", "O", "O", "O", "O", "O", "O", "O", "O", "O", "Sc", "Sc", "Sc", "Sc", "La", "Bi", "La", "Bi"], "cell": [[5.567, 0.0, 0.0], [0.0, 5.567, 0.0], [0.0, 0.0, 8.292104]], "positions": [[1.093883, 1.691827, 7.776756], [3.834966, 1.063681, 0.337476], [1.732034, 4.503319, 7.954627], [4.473117, 3.875173, 0.515348], [0.495151, 0.167753, 2.073026], [2.191912, 2.887911, 2.073026], [1.093883, 1.691827, 4.6614], [3.834966, 1.063681, 3.808575], [1.732034, 4.503319, 4.483528], [4.473117, 3.875173, 3.630704], [5.071849, -0.167753, 6.219078], [3.375088, 2.679089, 6.219078], [0.0, -0.0, -0.0], [2.7835, 2.7835, -0.0], [0.0, -0.0, 4.146052], [2.7835, 2.7835, 4.146052], [2.839102, -0.210016, 2.073026], [-0.056041, 2.600933, 2.073026], [2.727898, 0.210016, 6.219078], [0.056041, 2.966067, 6.219078]]}}], "superlattice": {"thicknesses_A": {"La₀.₅Bi₀.₅ScO₃": 22.8, "La₀.₅Y₀.₅Al₀.₅In₀.₅O₃": 25.4}, "atoms_held": [1, 3, 6, 8, 11, 14, 17, 20, 23, 26, 29, 31, 34, 36, 39, 42, 45, 48, 51, 53, 56, 59, 63, 66, 70, 73, 76, 79, 82, 85, 89, 92, 95, 98, 102, 105, 108, 111, 115, 118], "structure_before_relaxing_A": {"symbols": ["O", "O", "O", "O", "O", "O", "O", "O", "O", "O", "O", "O", "O", "O", "O", "O", "O", "O", "O", "O", "O", "O", "O", "O", "O", "O", "O", "O", "O", "O", "O", "O", "O", "Sc", "Sc", "Sc", "Sc", "Sc", "Sc", "Sc", "Sc", "Sc", "Sc", "Sc", "La", "La", "La", "Bi", "Bi", "Bi", "La", "La", "Bi", "Bi", "Bi", "O", "O", "O", "O", "O", "O", "O", "O", "O", "O", "O", "O", "O", "O", "O", "O", "O", "O", "O", "O", "O", "O", "O", "O", "O", "O", "O", "O", "O", "O", "O", "O", "O", "O", "O", "O", "O", "O", "O", "In", "In", "In", "Al", "Al", "Al", "Al", "Al", "Al", "Al", "In", "In", "In", "La", "La", "La", "Y", "Y", "Y", "La", "La", "La", "La", "Y", "Y", "Y"], "cell": [[5.567, 0.0, 0.0], [0.0, 5.567, 0.0], [-0.282922, 0.17097, 48.216814]], "positions": [[0.810961, 1.862796, 47.701466], [1.093883, 1.691827, 7.776756], [1.093883, 1.691827, 16.06886], [3.834966, 1.063681, 8.62958], [3.834966, 1.063681, 16.921684], [1.449112, 4.674288, 47.879337], [1.732034, 4.503319, 7.954627], [1.732034, 4.503319, 16.246731], [4.473117, 3.875173, 8.807452], [4.473117, 3.875173, 17.099556], [0.495151, 0.167753, 2.073026], [0.495151, 0.167753, 10.36513], [0.495151, 0.167753, 18.657234], [2.191912, 2.887911, 2.073026], [2.191912, 2.887911, 10.36513], [2.191912, 2.887911, 18.657234], [1.093883, 1.691827, 4.6614], [1.093883, 1.691827, 12.953504], [1.093883, 1.691827, 21.245608], [3.834966, 1.063681, 3.808575], [3.834966, 1.063681, 12.100679], [3.834966, 1.063681, 20.392783], [1.732034, 4.503319, 4.483528], [1.732034, 4.503319, 12.775632], [1.732034, 4.503319, 21.067736], [4.473117, 3.875173, 3.630704], [4.473117, 3.875173, 11.922808], [4.473117, 3.875173, 20.214912], [5.071849, 5.399247, 6.219078], [5.071849, 5.399247, 14.511182], [3.375088, 2.679089, 6.219078], [3.375088, 2.679089, 14.511182], [3.375088, 2.679089, 22.803286], [-0.0, -0.0, 0.0], [-0.0, 5.567, 8.292104], [-0.0, 5.567, 16.584208], [2.7835, 2.7835, 8.292104], [2.7835, 2.7835, 16.584208], [-0.0, 5.567, 4.146052], [-0.0, 5.567, 12.438156], [-0.0, 5.567, 20.73026], [2.7835, 2.7835, 4.146052], [2.7835, 2.7835, 12.438156], [2.7835, 2.7835, 20.73026], [2.839102, 5.356984, 2.073026], [2.839102, 5.356984, 10.36513], [2.839102, 5.356984, 18.657234], [5.510959, 2.600933, 2.073026], [-0.056041, 2.600933, 10.36513], [-0.056041, 2.600933, 18.657234], [2.727898, 0.210016, 6.219078], [2.727898, 0.210016, 14.511182], [0.056041, 2.966067, 6.219078], [0.056041, 2.966067, 14.511182], [0.056041, 2.966067, 22.803286], [1.209082, 1.734461, 24.291116], [1.122029, 1.787067, 32.110663], [1.034976, 1.839673, 39.93021], [3.835166, 1.269433, 25.178278], [3.748113, 1.32204, 32.997825], [3.66106, 1.374646, 40.817372], [3.856929, 1.256282, 0.420105], [1.688308, 4.32387, 24.338068], [1.601255, 4.376476, 32.157615], [1.514202, 4.429082, 39.977162], [4.314392, 3.858842, 25.22523], [4.227339, 3.911448, 33.044777], [4.140286, 3.964054, 40.864324], [4.336155, 3.845691, 0.467057], [0.437296, 0.285278, 26.835258], [0.350243, 0.337884, 34.654805], [0.26319, 0.39049, 42.474352], [2.099138, 2.914288, 26.592619], [2.012085, 2.966893, 34.412166], [1.925032, 3.0195, 42.231713], [0.93766, 1.661583, 29.104575], [0.850607, 1.71419, 36.924122], [0.763554, 1.766795, 44.743669], [3.962042, 1.111798, 28.308697], [3.874989, 1.164404, 36.128244], [3.787936, 1.21701, 43.947791], [1.474379, 4.534111, 29.027196], [1.387326, 4.586717, 36.846743], [1.300273, 4.639322, 44.66629], [4.498761, 3.984325, 28.231318], [4.411708, 4.036931, 36.050865], [4.324655, 4.089537, 43.870412], [5.086178, 5.308026, 22.681088], [4.999125, 5.360632, 30.500635], [4.912072, 5.413238, 38.320182], [4.825019, 5.465844, 46.139729], [3.337283, 2.731622, 30.743274], [3.25023, 2.784228, 38.562821], [3.163177, 2.836834, 46.382368], [-0.021763, 5.580152, 24.758173], [-0.108816, 5.632758, 32.57772], [-0.195869, 5.685364, 40.397267], [2.761737, 2.796652, 24.758173], [2.674684, 2.849258, 32.57772], [2.587631, 2.901864, 40.397267], [2.7835, 2.7835, -0.0], [-0.065289, 5.606455, 28.667947], [-0.152342, 5.659061, 36.487494], [-0.239395, 5.711667, 44.307041], [2.718211, 2.822955, 28.667947], [2.631158, 2.87556, 36.487494], [2.544105, 2.928166, 44.307041], [2.782835, 5.356421, 26.708859], [2.695782, 5.409026, 34.528406], [2.608729, 5.461632, 42.347953], [-0.134779, 2.523432, 26.743139], [5.345168, 2.576039, 34.562686], [5.258115, 2.628645, 42.382233], [2.740639, 0.236883, 22.807487], [2.653586, 0.289488, 30.627034], [2.566533, 0.342094, 38.446581], [2.47948, 0.3947, 46.266128], [0.0042, 3.122477, 30.592754], [-0.082853, 3.175083, 38.412301], [-0.169906, 3.227689, 46.231848]]}, "structure_after_relaxing_A": {"symbols": ["O", "O", "O", "O", "O", "O", "O", "O", "O", "O", "O", "O", "O", "O", "O", "O", "O", "O", "O", "O", "O", "O", "O", "O", "O", "O", "O", "O", "O", "O", "O", "O", "O", "Sc", "Sc", "Sc", "Sc", "Sc", "Sc", "Sc", "Sc", "Sc", "Sc", "Sc", "La", "La", "La", "Bi", "Bi", "Bi", "La", "La", "Bi", "Bi", "Bi", "O", "O", "O", "O", "O", "O", "O", "O", "O", "O", "O", "O", "O", "O", "O", "O", "O", "O", "O", "O", "O", "O", "O", "O", "O", "O", "O", "O", "O", "O", "O", "O", "O", "O", "O", "O", "O", "O", "O", "In", "In", "In", "Al", "Al", "Al", "Al", "Al", "Al", "Al", "In", "In", "In", "La", "La", "La", "Y", "Y", "Y", "La", "La", "La", "La", "Y", "Y", "Y"], "cell": [[5.567, 0.0, 0.0], [0.0, 5.567, 0.0], [-0.282922, 0.17097, 48.216814]], "positions": [[0.93824, 1.872382, 47.812547], [1.093883, 1.691827, 7.776756], [1.094152, 1.694916, 16.065934], [3.834966, 1.063681, 8.62958], [3.833601, 1.066033, 16.910891], [1.356195, 4.482022, 47.90256], [1.732034, 4.503319, 7.954627], [1.731797, 4.505398, 16.244873], [4.473117, 3.875173, 8.807452], [4.473077, 3.87961, 17.094592], [0.463983, 0.161832, 2.059933], [0.495151, 0.167753, 10.36513], [0.491946, 0.172556, 18.638584], [2.249409, 2.872743, 1.960439], [2.191912, 2.887911, 10.36513], [2.193688, 2.891262, 18.653507], [1.100384, 1.684085, 4.640324], [1.093883, 1.691827, 12.953504], [1.088717, 1.711286, 21.227878], [3.824171, 1.047145, 3.794917], [3.834966, 1.063681, 12.100679], [3.831532, 1.078479, 20.390625], [1.73942, 4.500893, 4.426656], [1.732034, 4.503319, 12.775632], [1.744289, 4.527953, 21.020401], [4.472228, 3.867196, 3.580291], [4.473117, 3.875173, 11.922808], [4.471717, 3.883461, 20.204697], [5.074452, 5.395621, 6.204669], [5.071849, 5.399247, 14.511182], [3.374549, 2.674602, 6.194063], [3.375088, 2.679089, 14.511182], [3.321195, 2.686373, 22.854628], [0.008614, 0.044129, 0.036146], [0.0, 5.567, 8.292104], [-0.001515, 5.571732, 16.573837], [2.7835, 2.7835, 8.292104], [2.783553, 2.785775, 16.581783], [-0.008872, 5.563779, 4.130474], [0.0, 5.567, 12.438156], [0.007016, 5.574695, 20.687206], [2.786354, 2.774023, 4.089471], [2.7835, 2.7835, 12.438156], [2.784337, 2.800758, 20.738638], [2.829969, 5.360239, 2.060395], [2.839102, 5.356984, 10.36513], [2.838784, 5.363217, 18.646231], [5.50442, 2.640961, 1.954784], [-0.056041, 2.600933, 10.36513], [-0.05304, 2.6148, 18.651527], [2.72066, 0.203174, 6.196965], [2.727898, 0.210016, 14.511182], [0.053243, 2.94847, 6.199218], [0.056041, 2.966067, 14.511182], [0.056183, 2.937144, 22.824709], [1.219847, 1.703584, 24.352112], [1.122029, 1.787067, 32.110663], [1.034262, 1.839116, 39.936438], [3.846419, 1.263974, 25.169402], [3.748113, 1.32204, 32.997825], [3.654927, 1.380771, 40.842409], [3.854138, 1.217418, 0.371274], [1.761559, 4.363637, 24.41259], [1.601255, 4.376476, 32.157615], [1.509433, 4.431994, 39.987291], [4.324979, 3.820606, 25.258686], [4.227339, 3.911448, 33.044777], [4.128924, 3.972238, 40.894032], [4.317765, 3.9151, 0.431918], [0.431547, 0.262965, 26.85213], [0.350243, 0.337884, 34.654805], [0.2492, 0.397017, 42.507842], [2.103553, 2.889196, 26.612242], [2.012085, 2.966893, 34.412166], [1.90984, 3.027238, 42.259828], [0.933588, 1.655521, 29.107071], [0.850607, 1.71419, 36.924122], [0.742036, 1.780892, 44.785983], [3.963241, 1.104341, 28.317017], [3.874989, 1.164404, 36.128244], [3.767602, 1.217607, 43.997363], [1.472563, 4.526226, 29.03855], [1.387326, 4.586717, 36.846743], [1.282884, 4.648341, 44.721668], [4.499198, 3.974003, 28.249991], [4.411708, 4.036931, 36.050865], [4.311303, 4.09542, 43.925771], [5.076944, 5.4224, 22.722078], [4.996881, 5.357125, 30.507513], [4.912072, 5.413238, 38.320182], [4.846415, 5.506732, 46.220724], [3.336822, 2.727895, 30.74917], [3.25023, 2.784228, 38.562821], [3.127612, 2.879251, 46.419233], [-0.024965, 5.523644, 24.787069], [-0.108816, 5.632758, 32.57772], [-0.200411, 5.689593, 40.414876], [2.77417, 2.791526, 24.782327], [2.674684, 2.849258, 32.57772], [2.580448, 2.905459, 40.413707], [2.771968, 2.784595, 0.0392], [-0.068753, 5.592112, 28.680065], [-0.152342, 5.659061, 36.487494], [-0.250414, 5.725831, 44.360708], [2.719122, 2.818384, 28.678847], [2.631158, 2.87556, 36.487494], [2.520468, 2.930497, 44.345249], [2.779912, 5.353013, 26.707676], [2.695782, 5.409026, 34.528406], [2.600436, 5.468358, 42.379761], [-0.130231, 2.494428, 26.779765], [5.345168, 2.576039, 34.562686], [5.241796, 2.635664, 42.422969], [2.72784, 0.228473, 22.750667], [2.653165, 0.286565, 30.630335], [2.566533, 0.342094, 38.446581], [2.482001, 0.381049, 46.336543], [0.003097, 3.119321, 30.597515], [-0.082853, 3.175083, 38.412301], [-0.192045, 3.24943, 46.278472]]}}, "run_times": ["r²SCAN relaxation of a strained layer in the DFT code, 4 runs (20 atoms): 57 to 337 s each on 16 vCPUs (Intel Xeon).", "r²SCAN bands and permittivity of a strained layer in the DFT code, 2 runs (20 atoms): 80 to 135 s each on 16 vCPUs (AMD EPYC, Intel Xeon).", "r²SCAN, HSE06, dielectric-dependent hybrid and spin–orbit levels of a strained layer in the DFT code, 2 runs (20 atoms): 163 to 231 s each on 16 vCPUs (Intel Xeon).", "r²SCAN relaxation of the superlattice (120 atoms): 210 s on 16 vCPUs (Intel Xeon)."]}